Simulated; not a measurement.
{"pair": "Cu–Br", "atomic_numbers": [29, 35], "series": ["Short-range repulsion between Cu and another atom", "Short-range repulsion between Br and another atom"], "about": "The energy of two neutral atoms as they're pushed together, over that of the separate atoms in the same method. It sets how an ion scatters and slows in plasma etching, sputtering and implantation. Each value is that of the lowest electronic state found with the nuclei at rest. A real collision can be too fast to stay in that state, and can eject electrons, and in a solid the neighbours change the last few eV.", "method": "All-electron calculations in PySCF, spin-unrestricted, with scalar relativity (spin-free X2C), Gaussian nuclei, density fitting and no spin–orbit coupling. The basis is Dyall's uncontracted all-electron triple-zeta one, to which we added even-tempered diffuse functions, and d and f functions in its gaps. It has no counterpoise correction. Of the functionals, r²SCAN is the main one, and only ωB97M-V has a term for dispersion.", "search": "At each distance r²SCAN searched the spins and the numbers of filled σ, π, δ and φ orbitals, in the like double-zeta basis, with real orbitals and the symmetry C2v. It moved one electron at a time, tried the neighbouring distances' configurations and orbitals, and tried opposite spins on the two atoms. The other methods ranked up to twelve of its configurations within 2 eV of its lowest, in that basis. Its own lowest few and each of theirs were then run in the triple-zeta basis, where each method gives its lowest. They all start from r²SCAN's orbitals, so they can miss a state that it puts higher or lacks, as where Hartree–Fock would part the two spins further, or slide into another of the same symmetry. No solution's stability was tested, so one may be a saddle point, and too high. For each free atom, up to eight within 2 eV were run in every method. A d-block atom was also run from every high-spin filling of its s and d orbitals, and of their hybrids. Under about 100 eV, Hartree–Fock then made a like search of its own for the pair, and gives the lower of its two results. MP2 and CCSD(T) weren't run on that search's states.", "correlated_methods": "CCSD(T) is unrestricted MP2 in the triple-zeta basis, plus the difference between CCSD(T) and MP2 in the double-zeta one, without its highest empty orbitals. For the pair it's the lowest over the configurations that are lowest in r²SCAN, ωB97M-V or MP2. A run with an amplitude over 0.6 has broken down, and isn't counted, for the pair or for an atom. CCSD(T) also needs the same Hartree–Fock determinant in both bases. So under 100 eV it isn't given where a jump in the difference between their MP2 correlation energies suggests otherwise, as at about 0.2% of points. MP2 and CCSD(T) correlate the outer 34 of the 64 electrons, and are given only at distances where a gap still lies between those and the rest. In MP2 tests of four heavy pairs that freeze shallow shells, that raised the repulsion by up to 4% at 20 to 110 eV, and by up to 16% at a few eV.", "formulas": "ZBL, Kr–C and Molière aren't calculations of this pair. They're the general screened Coulomb formulas that simulators of sputtering and implantation use, with the last two on Firsov's screening length, as in SDTrimSP's manual (Mutzke et al., report IPP 2019-02).", "numerical_checks": "A sample of 89 pairs was searched again, about twice as widely. Atoms with open d shells are the hardest to search, and there is one such atom in 39 of those pairs, and two in 14. Of the sample's 1845 distances, the second search was over 0.05 eV lower at 5 (at worst by 0.08 eV, for Mg–La at 2.2 Å, or 4% of its energy of 2.11 eV), and the first at 4 (at worst by 0.12 eV, for Br–Zr at 2 Å, or 7.1% of its energy of -1.67 eV). At 24 test geometries of 12 pairs, a much finer grid, exact integrals on the same density, and dropping fewer nearly dependent functions each moved r²SCAN's repulsion by at most 0.004 eV, and at most 0.7%.", "lab_check": "This sort of pair hasn't been checked against measurements, which we have only for pairs of noble gases. Pairs of noble gases missed our check against 26 curves of 14 pairs, which were fitted to the scattering of fast beams between 1954 and 1974, and mostly come from one review (Leonas, Sov. Phys. Usp. 15, 266 (1973)). At the middles of those curves, from 0.4 to 78 eV, r²SCAN's closest approach is off by a mean 5.4% (the mark was 5%, the signed mean is +3.7% and the worst 13%), CCSD(T)'s by 5.4% and the ZBL formula's by 9.7%. In its changes between pairs, of a mean 0.61 Å, r²SCAN is off by 21% (the mark was a third), with the right sign in 219 of the 222 over 0.1 Å.", "free_atoms_in_r²SCAN": {"Cu": {"spin": 1, "highest_filled_level_eV": -4.91}, "Br": {"spin": 1, "highest_filled_level_eV": -7.75}}, "energies_eV": [{"distance_Å": 0.25, "r²SCAN": 10331.7, "LDA": 10310.7, "PBE0": 10326.1, "ωB97M-V": 10331.7, "Hartree–Fock": 10334.5, "MP2": 10339.3, "CCSD(T)": 10337.4, "ZBL": 10546.8, "Kr–C": 10406.0, "Molière": 10416.1}, {"distance_Å": 0.3, "r²SCAN": 6815.4, "LDA": 6798.4, "PBE0": 6811.5, "ωB97M-V": 6815.8, "Hartree–Fock": 6820.8, "ZBL": 6833.3, "Kr–C": 6790.6, "Molière": 7039.8}, {"distance_Å": 0.35, "r²SCAN": 4495.2, "LDA": 4482.8, "PBE0": 4491.9, "ωB97M-V": 4495.4, "Hartree–Fock": 4495.3, "ZBL": 4621.6, "Kr–C": 4614.8, "Molière": 4979.1}, {"distance_Å": 0.4, "r²SCAN": 3089.6, "LDA": 3079.9, "PBE0": 3087.2, "ωB97M-V": 3090.1, "Hartree–Fock": 3089.2, "ZBL": 3232.5, "Kr–C": 3234.7, "Molière": 3636.2}, {"distance_Å": 0.45, "r²SCAN": 2213.3, "LDA": 2205.6, "PBE0": 2212.4, "ωB97M-V": 2215.1, "Hartree–Fock": 2214.9, "ZBL": 2322.7, "Kr–C": 2324.4, "Molière": 2717.4}, {"distance_Å": 0.5, "r²SCAN": 1616.7, "LDA": 1609.1, "PBE0": 1616.4, "ωB97M-V": 1618.7, "Hartree–Fock": 1622.9, "ZBL": 1706.2, "Kr–C": 1705.1, "Molière": 2065.6}, {"distance_Å": 0.6, "r²SCAN": 897.8, "LDA": 892.4, "PBE0": 897.1, "ωB97M-V": 898.7, "Hartree–Fock": 899.2, "ZBL": 969.6, "Kr–C": 964.3, "Molière": 1237.4}, {"distance_Å": 0.7, "r²SCAN": 524.2, "LDA": 520.6, "PBE0": 524.4, "ωB97M-V": 525.6, "Hartree–Fock": 526.8, "ZBL": 580.6, "Kr–C": 574.4, "Molière": 766.0}, {"distance_Å": 0.8, "r²SCAN": 294.6, "LDA": 291.6, "PBE0": 294.9, "ωB97M-V": 295.6, "Hartree–Fock": 296.8, "MP2": 294.5, "CCSD(T)": 294.5, "ZBL": 361.4, "Kr–C": 355.7, "Molière": 485.0}, {"distance_Å": 0.9, "r²SCAN": 168.6, "LDA": 166.4, "PBE0": 169.1, "ωB97M-V": 169.6, "Hartree–Fock": 170.6, "MP2": 168.5, "CCSD(T)": 168.5, "ZBL": 231.8, "Kr–C": 226.9, "Molière": 312.1}, {"distance_Å": 1.0, "r²SCAN": 99.82, "LDA": 97.97, "PBE0": 100.3, "ωB97M-V": 100.8, "Hartree–Fock": 102.0, "MP2": 99.66, "CCSD(T)": 99.78, "ZBL": 152.4, "Kr–C": 148.0, "Molière": 203.4}, {"distance_Å": 1.1, "r²SCAN": 60.37, "LDA": 58.75, "PBE0": 60.88, "ωB97M-V": 61.27, "Hartree–Fock": 62.87, "MP2": 60.18, "CCSD(T)": 60.47, "ZBL": 102.3, "Kr–C": 98.19, "Molière": 134.0}, {"distance_Å": 1.2, "r²SCAN": 36.59, "LDA": 35.12, "PBE0": 37.1, "ωB97M-V": 37.39, "Hartree–Fock": 39.36, "MP2": 36.35, "CCSD(T)": 36.79, "ZBL": 70.0, "Kr–C": 66.03, "Molière": 88.95}, {"distance_Å": 1.3, "r²SCAN": 21.68, "LDA": 20.34, "PBE0": 22.17, "ωB97M-V": 22.38, "Hartree–Fock": 24.57, "MP2": 21.39, "CCSD(T)": 21.95, "ZBL": 48.69, "Kr–C": 44.86, "Molière": 59.47}, {"distance_Å": 1.4, "r²SCAN": 12.12, "LDA": 10.9, "PBE0": 12.58, "ωB97M-V": 12.72, "Hartree–Fock": 15.01, "MP2": 11.79, "CCSD(T)": 12.41, "ZBL": 34.39, "Kr–C": 30.74, "Molière": 40.0}, {"distance_Å": 1.5, "r²SCAN": 5.95, "LDA": 4.853, "PBE0": 6.373, "ωB97M-V": 6.463, "Hartree–Fock": 8.732, "MP2": 5.61, "CCSD(T)": 6.242, "ZBL": 24.63, "Kr–C": 21.2, "Molière": 27.04}, {"distance_Å": 1.6, "r²SCAN": 1.999, "LDA": 1.017, "PBE0": 2.383, "ωB97M-V": 2.424, "Hartree–Fock": 4.609, "MP2": 1.673, "CCSD(T)": 2.277, "ZBL": 17.87, "Kr–C": 14.71, "Molière": 18.37}, {"distance_Å": 1.8, "r²SCAN": -2.003, "LDA": -2.788, "PBE0": -1.701, "ωB97M-V": -1.733, "Hartree–Fock": 0.182, "MP2": -2.241, "CCSD(T)": -1.768, "ZBL": 9.744, "Kr–C": 7.171, "Molière": 8.565}, {"distance_Å": 2.0, "r²SCAN": -3.334, "LDA": -3.969, "PBE0": -3.108, "ωB97M-V": -3.186, "Hartree–Fock": -1.568, "MP2": -3.462, "CCSD(T)": -3.14, "ZBL": 5.524, "Kr–C": 3.546, "Molière": 4.045}], "closest_approach": {"about": "The turning point of a head-on collision with that energy in the centre-of-mass frame, by interpolating each method's energies.", "values": [{"energy_eV": 1, "distance_Å": {"r²SCAN": 1.635, "LDA": 1.601, "PBE0": 1.649, "ωB97M-V": 1.65, "Hartree–Fock": 1.746, "MP2": 1.624, "CCSD(T)": 1.645, "ZBL": 2.671, "Kr–C": 2.367, "Molière": 2.379}, "formulas'_errors_in_%_of_r²SCAN's_distance": {"ZBL": 63.4, "Kr–C": 44.8, "Molière": 45.5}, "of_the_methods_but_Hartree–Fock": {"spread_in_%_of_r²SCAN's_distance": 3.0, "against_ZBL": "all stop the atoms closer together"}}, {"energy_eV": 3, "distance_Å": {"r²SCAN": 1.57, "LDA": 1.542, "PBE0": 1.581, "ωB97M-V": 1.582, "Hartree–Fock": 1.654, "MP2": 1.56, "CCSD(T)": 1.578, "ZBL": 2.229, "Kr–C": 2.048, "Molière": 2.08}, "formulas'_errors_in_%_of_r²SCAN's_distance": {"ZBL": 42.0, "Kr–C": 30.5, "Molière": 32.5}, "of_the_methods_but_Hartree–Fock": {"spread_in_%_of_r²SCAN's_distance": 2.6, "against_ZBL": "all stop the atoms closer together"}}, {"energy_eV": 10, "distance_Å": {"r²SCAN": 1.43, "LDA": 1.412, "PBE0": 1.436, "ωB97M-V": 1.438, "Hartree–Fock": 1.476, "MP2": 1.425, "CCSD(T)": 1.434, "ZBL": 1.791, "Kr–C": 1.707, "Molière": 1.759}, "formulas'_errors_in_%_of_r²SCAN's_distance": {"ZBL": 25.3, "Kr–C": 19.4, "Molière": 23.0}, "of_the_methods_but_Hartree–Fock": {"spread_in_%_of_r²SCAN's_distance": 1.8, "against_ZBL": "all stop the atoms closer together"}}, {"energy_eV": 30, "distance_Å": {"r²SCAN": 1.239, "LDA": 1.23, "PBE0": 1.242, "ωB97M-V": 1.244, "Hartree–Fock": 1.258, "MP2": 1.237, "CCSD(T)": 1.24, "ZBL": 1.44, "Kr–C": 1.406, "Molière": 1.473}, "formulas'_errors_in_%_of_r²SCAN's_distance": {"ZBL": 16.3, "Kr–C": 13.5, "Molière": 18.9}, "of_the_methods_but_Hartree–Fock": {"spread_in_%_of_r²SCAN's_distance": 1.1, "against_ZBL": "all stop the atoms closer together"}}, {"energy_eV": 100, "distance_Å": {"r²SCAN": 1.0, "LDA": 0.996, "PBE0": 1.001, "ωB97M-V": 1.002, "Hartree–Fock": 1.004, "MP2": 0.999, "CCSD(T)": 1.0, "ZBL": 1.106, "Kr–C": 1.095, "Molière": 1.171}, "formulas'_errors_in_%_of_r²SCAN's_distance": {"ZBL": 10.6, "Kr–C": 9.6, "Molière": 17.2}, "of_the_methods_but_Hartree–Fock": {"spread_in_%_of_r²SCAN's_distance": 0.6, "against_ZBL": "all stop the atoms closer together"}}, {"energy_eV": 300, "distance_Å": {"r²SCAN": 0.797, "LDA": 0.795, "PBE0": 0.797, "ωB97M-V": 0.797, "Hartree–Fock": 0.798, "ZBL": 0.841, "Kr–C": 0.837, "Molière": 0.909}, "formulas'_errors_in_%_of_r²SCAN's_distance": {"ZBL": 5.6, "Kr–C": 5.1, "Molière": 14.1}, "of_the_methods_but_Hartree–Fock": {"spread_in_%_of_r²SCAN's_distance": 0.3, "against_ZBL": "all stop the atoms closer together"}}, {"energy_eV": 1000, "distance_Å": {"r²SCAN": 0.581, "LDA": 0.58, "PBE0": 0.581, "ωB97M-V": 0.581, "Hartree–Fock": 0.581, "ZBL": 0.594, "Kr–C": 0.593, "Molière": 0.644}, "formulas'_errors_in_%_of_r²SCAN's_distance": {"ZBL": 2.3, "Kr–C": 2.1, "Molière": 10.8}, "of_the_methods_but_Hartree–Fock": {"spread_in_%_of_r²SCAN's_distance": 0.2, "against_ZBL": "all stop the atoms closer together"}}, {"energy_eV": 3000, "distance_Å": {"r²SCAN": 0.4042, "LDA": 0.4037, "PBE0": 0.4041, "ωB97M-V": 0.4042, "Hartree–Fock": 0.4042, "ZBL": 0.411, "Kr–C": 0.4111, "Molière": 0.4326}, "formulas'_errors_in_%_of_r²SCAN's_distance": {"ZBL": 1.7, "Kr–C": 1.7, "Molière": 7.0}, "of_the_methods_but_Hartree–Fock": {"spread_in_%_of_r²SCAN's_distance": 0.1, "against_ZBL": "all stop the atoms closer together"}}]}, "momentum_transfer_cross_section": {"about": "The classical scattering integral of 1 − cos θ over the impact area, at that energy in the centre-of-mass frame, by our own quadrature. A calculated curve counts only where it's positive, so the pair's attraction is left out. The nuclear stopping is the energy that the moving atom loses to one at rest, integrated over the impact area, and so is that area times half its loss in a head-on collision. It's for the elements' mean masses, and leaves out electronic stopping.", "values": [{"energy_eV": 100, "area_Å²": {"r²SCAN": 3.63, "LDA": 3.6, "PBE0": 3.64, "ωB97M-V": 3.64, "Hartree–Fock": 3.67, "MP2": 3.62, "CCSD(T)": 3.63, "ZBL": 4.51, "Kr–C": 4.41, "Molière": 4.96}, "formulas'_errors_in_%_of_r²SCAN's_area": {"ZBL": 24.4, "Kr–C": 21.5, "Molière": 36.9}, "nuclear_stopping": {"Cu on Br": {"energy_in_the_laboratory_eV": 180, "eV_Å²": {"r²SCAN": 321.0, "ZBL": 400.0}}, "Br on Cu": {"energy_in_the_laboratory_eV": 226, "eV_Å²": {"r²SCAN": 404.0, "ZBL": 503.0}}}}, {"energy_eV": 300, "area_Å²": {"r²SCAN": 2.33, "LDA": 2.32, "PBE0": 2.33, "ωB97M-V": 2.34, "Hartree–Fock": 2.34, "ZBL": 2.68, "Kr–C": 2.66, "Molière": 3.1}, "formulas'_errors_in_%_of_r²SCAN's_area": {"ZBL": 15.1, "Kr–C": 14.0, "Molière": 33.0}, "nuclear_stopping": {"Cu on Br": {"energy_in_the_laboratory_eV": 539, "eV_Å²": {"r²SCAN": 620.0, "ZBL": 713.0}}, "Br on Cu": {"energy_in_the_laboratory_eV": 677, "eV_Å²": {"r²SCAN": 779.0, "ZBL": 897.0}}}}, {"energy_eV": 1000, "area_Å²": {"r²SCAN": 1.32, "LDA": 1.32, "PBE0": 1.32, "ωB97M-V": 1.32, "Hartree–Fock": 1.32, "ZBL": 1.4, "Kr–C": 1.39, "Molière": 1.65}, "formulas'_errors_in_%_of_r²SCAN's_area": {"ZBL": 5.5, "Kr–C": 5.0, "Molière": 24.6}, "nuclear_stopping": {"Cu on Br": {"energy_in_the_laboratory_eV": 1795, "eV_Å²": {"r²SCAN": 1170.0, "ZBL": 1240.0}}, "Br on Cu": {"energy_in_the_laboratory_eV": 2257, "eV_Å²": {"r²SCAN": 1470.0, "ZBL": 1550.0}}}}, {"energy_eV": 3000, "area_Å²": {"r²SCAN": 0.678, "LDA": 0.676, "PBE0": 0.677, "ωB97M-V": 0.678, "Hartree–Fock": 0.678, "ZBL": 0.699, "Kr–C": 0.699, "Molière": 0.803}, "formulas'_errors_in_%_of_r²SCAN's_area": {"ZBL": 3.1, "Kr–C": 3.1, "Molière": 18.4}, "nuclear_stopping": {"Cu on Br": {"energy_in_the_laboratory_eV": 5386, "eV_Å²": {"r²SCAN": 1800.0, "ZBL": 1860.0}}, "Br on Cu": {"energy_in_the_laboratory_eV": 6772, "eV_Å²": {"r²SCAN": 2260.0, "ZBL": 2340.0}}}}]}, "electronic_states": {"about": "In r²SCAN. The screening is the energy as a share of the bare nuclei's repulsion. The spin is the excess of electrons with one spin over those with the other, or 2S. Where S² is well over S(S + 1), the determinant mixes several spin states, and its spin needn't be the true ground state's. Other methods' spins are given where their lowest configuration's differs. A dipole is positive if the second atom's end is. The next configuration's energy is over the lowest's, and is given only where one that was run lies within 1 eV. It has to differ in its numbers of σ, π, δ or φ electrons, or of doubly filled orbitals.", "values": [{"distance_Å": 0.25, "screening": 0.177, "electrons": "26 σ, 26 π, 12 δ", "spin": 2, "S²": 2.0, "highest_filled_level_eV": -2.42, "dipole_D": 4.96, "starts_tried": 11}, {"distance_Å": 0.3, "screening": 0.14, "electrons": "28 σ, 24 π, 12 δ", "spin": 0, "S²": 0.0, "highest_filled_level_eV": -2.6, "dipole_D": 0.73, "next_configuration_eV": 0.82, "starts_tried": 9}, {"distance_Å": 0.35, "screening": 0.108, "electrons": "28 σ, 24 π, 12 δ", "spin": 0, "S²": 0.0, "highest_filled_level_eV": -5.28, "dipole_D": 0.75, "starts_tried": 13}, {"distance_Å": 0.4, "screening": 0.0846, "electrons": "28 σ, 24 π, 12 δ", "spin": 0, "S²": 0.0, "highest_filled_level_eV": -4.31, "dipole_D": 1.01, "next_configuration_eV": 0.67, "starts_tried": 19}, {"distance_Å": 0.45, "screening": 0.0681, "electrons": "27 σ, 27 π, 10 δ", "spin": 4, "S²": 6.0, "highest_filled_level_eV": -3.64, "dipole_D": 3.84, "next_configuration_eV": 0.24, "starts_tried": 26}, {"distance_Å": 0.5, "screening": 0.0553, "electrons": "27 σ, 28 π, 9 δ", "spin": 2, "S²": 2.01, "highest_filled_level_eV": -2.73, "dipole_D": 2.22, "spin_in_other_methods": {"ωB97M-V": 0}, "next_configuration_eV": 0.44, "starts_tried": 18}, {"distance_Å": 0.6, "screening": 0.0369, "electrons": "28 σ, 28 π, 8 δ", "spin": 0, "S²": 0.0, "highest_filled_level_eV": -2.61, "dipole_D": 0.89, "next_configuration_eV": 0.62, "starts_tried": 14}, {"distance_Å": 0.7, "screening": 0.0251, "electrons": "28 σ, 28 π, 8 δ", "spin": 2, "S²": 2.01, "highest_filled_level_eV": -2.45, "dipole_D": 0.77, "starts_tried": 13}, {"distance_Å": 0.8, "screening": 0.0161, "electrons": "28 σ, 28 π, 8 δ", "spin": 0, "S²": 0.0, "highest_filled_level_eV": -5.16, "dipole_D": 1.66, "starts_tried": 5}, {"distance_Å": 0.9, "screening": 0.0104, "electrons": "28 σ, 28 π, 8 δ", "spin": 0, "S²": 0.0, "highest_filled_level_eV": -6.17, "dipole_D": 0.55, "starts_tried": 5}, {"distance_Å": 1.0, "screening": 0.00683, "electrons": "28 σ, 28 π, 8 δ", "spin": 0, "S²": 0.0, "highest_filled_level_eV": -6.72, "dipole_D": -0.44, "starts_tried": 5}, {"distance_Å": 1.1, "screening": 0.00454, "electrons": "28 σ, 28 π, 8 δ", "spin": 0, "S²": 0.0, "highest_filled_level_eV": -7.13, "dipole_D": -1.24, "starts_tried": 5}, {"distance_Å": 1.2, "screening": 0.003, "electrons": "28 σ, 28 π, 8 δ", "spin": 0, "S²": 0.0, "highest_filled_level_eV": -6.88, "dipole_D": -1.79, "starts_tried": 5}, {"distance_Å": 1.3, "screening": 0.00193, "electrons": "28 σ, 28 π, 8 δ", "spin": 0, "S²": 0.0, "highest_filled_level_eV": -6.59, "dipole_D": -2.17, "starts_tried": 5}, {"distance_Å": 1.4, "screening": 0.00116, "electrons": "28 σ, 28 π, 8 δ", "spin": 0, "S²": 0.0, "highest_filled_level_eV": -6.39, "dipole_D": -2.45, "starts_tried": 6}, {"distance_Å": 1.5, "screening": 0.000611, "electrons": "28 σ, 28 π, 8 δ", "spin": 0, "S²": 0.0, "highest_filled_level_eV": -6.25, "dipole_D": -2.68, "starts_tried": 6}, {"distance_Å": 1.6, "screening": 0.000219, "electrons": "28 σ, 28 π, 8 δ", "spin": 0, "S²": 0.0, "highest_filled_level_eV": -6.15, "dipole_D": -2.88, "starts_tried": 7}, {"distance_Å": 1.8, "screening": -0.000247, "electrons": "28 σ, 28 π, 8 δ", "spin": 0, "S²": 0.0, "highest_filled_level_eV": -6.04, "dipole_D": -3.31, "starts_tried": 12}, {"distance_Å": 2.0, "screening": -0.000456, "electrons": "28 σ, 28 π, 8 δ", "spin": 0, "S²": 0.0, "highest_filled_level_eV": -6.01, "dipole_D": -3.79, "starts_tried": 12}]}, "convergence_with_the_basis": [{"distance_Å": 0.4, "r²SCAN_eV": {"double_zeta": 3134.5, "triple_zeta": 3089.6, "quadruple_zeta": 3086.7}, "triple_over_quadruple_in_%": 0.1}, {"distance_Å": 0.8, "r²SCAN_eV": {"double_zeta": 296.5, "triple_zeta": 294.6, "quadruple_zeta": 294.3}, "triple_over_quadruple_in_%": 0.1}, {"distance_Å": 1.2, "r²SCAN_eV": {"double_zeta": 37.03, "triple_zeta": 36.59, "quadruple_zeta": 36.47}, "triple_over_quadruple_in_%": 0.3}, {"distance_Å": 1.6, "r²SCAN_eV": {"double_zeta": 2.089, "triple_zeta": 1.999, "quadruple_zeta": 1.972}, "triple_over_quadruple_in_%": 1.3}], "against_VASP": {"about": "How close VASP's PAW files can come. These are other runs than those above: r²SCAN without spin and with Fermi smearing of 0.3 eV, for the pair and its atoms, so that both codes treat spin and occupations alike. The values are free energies. VASP had its PBE-made files, a cubic box of 11 Å and the stated cutoff. Its error is against PySCF with all electrons, and includes those of its frozen cores, its overlapping spheres, its cutoff and its box, and that of PySCF's basis. The box's reached 3.5% in tests with Cs, at 3 eV. VASP's error is given as a percentage only where the all-electron repulsion is over 3 eV. A null is a run that didn't converge or finish, as VASP's may not where its spheres overlap far.", "values": [{"distance_Å": 0.9, "all_electrons_eV": 169.0, "VASP_eV": {"Cu and Br at 400 eV": 117.4, "Cu_pv and Br at 400 eV": 111.9, "Cu_sv_GW and Br_GW at 900 eV": 124.5}, "error_in_%": {"Cu and Br at 400 eV": -30.5, "Cu_pv and Br at 400 eV": -33.8, "Cu_sv_GW and Br_GW at 900 eV": -26.3}}, {"distance_Å": 1.0, "all_electrons_eV": 100.2, "VASP_eV": {"Cu and Br at 400 eV": 76.67, "Cu_pv and Br at 400 eV": 69.18, "Cu_sv_GW and Br_GW at 900 eV": 73.67}, "error_in_%": {"Cu and Br at 400 eV": -23.5, "Cu_pv and Br at 400 eV": -31.0, "Cu_sv_GW and Br_GW at 900 eV": -26.5}}, {"distance_Å": 1.1, "all_electrons_eV": 60.75, "VASP_eV": {"Cu and Br at 400 eV": 51.15, "Cu_pv and Br at 400 eV": 45.72, "Cu_sv_GW and Br_GW at 900 eV": 46.08}, "error_in_%": {"Cu and Br at 400 eV": -15.8, "Cu_pv and Br at 400 eV": -24.7, "Cu_sv_GW and Br_GW at 900 eV": -24.1}}, {"distance_Å": 1.2, "all_electrons_eV": 36.97, "VASP_eV": {"Cu and Br at 400 eV": 33.89, "Cu_pv and Br at 400 eV": 31.03, "Cu_sv_GW and Br_GW at 900 eV": 30.12}, "error_in_%": {"Cu and Br at 400 eV": -8.3, "Cu_pv and Br at 400 eV": -16.1, "Cu_sv_GW and Br_GW at 900 eV": -18.5}}, {"distance_Å": 1.3, "all_electrons_eV": 22.06, "VASP_eV": {"Cu and Br at 400 eV": 21.53, "Cu_pv and Br at 400 eV": 20.45, "Cu_sv_GW and Br_GW at 900 eV": 19.61}, "error_in_%": {"Cu and Br at 400 eV": -2.4, "Cu_pv and Br at 400 eV": -7.3, "Cu_sv_GW and Br_GW at 900 eV": -11.1}}, {"distance_Å": 1.4, "all_electrons_eV": 12.49, "VASP_eV": {"Cu and Br at 400 eV": 12.66, "Cu_pv and Br at 400 eV": 12.4, "Cu_sv_GW and Br_GW at 900 eV": 11.98}, "error_in_%": {"Cu and Br at 400 eV": 1.4, "Cu_pv and Br at 400 eV": -0.8, "Cu_sv_GW and Br_GW at 900 eV": -4.1}}, {"distance_Å": 1.5, "all_electrons_eV": 6.325, "VASP_eV": {"Cu and Br at 400 eV": 6.536, "Cu_pv and Br at 400 eV": 6.499, "Cu_sv_GW and Br_GW at 900 eV": 6.351}, "error_in_%": {"Cu and Br at 400 eV": 3.3, "Cu_pv and Br at 400 eV": 2.8, "Cu_sv_GW and Br_GW at 900 eV": 0.4}}, {"distance_Å": 1.6, "all_electrons_eV": 2.371, "VASP_eV": {"Cu and Br at 400 eV": 2.487, "Cu_pv and Br at 400 eV": 2.465, "Cu_sv_GW and Br_GW at 900 eV": 2.421}}, {"distance_Å": 1.8, "all_electrons_eV": -1.638, "VASP_eV": {"Cu and Br at 400 eV": -1.618, "Cu_pv and Br at 400 eV": -1.627, "Cu_sv_GW and Br_GW at 900 eV": -1.67}}, {"distance_Å": 2.0, "all_electrons_eV": -2.979, "VASP_eV": {"Cu and Br at 400 eV": -2.968, "Cu_pv and Br at 400 eV": -2.972, "Cu_sv_GW and Br_GW at 900 eV": -3.004}}, {"distance_Å": 2.2, "all_electrons_eV": -3.184, "VASP_eV": {"Cu and Br at 400 eV": -3.168, "Cu_pv and Br at 400 eV": -3.17, "Cu_sv_GW and Br_GW at 900 eV": -3.199}}]}, "run_times": ["a free atom's levels in PySCF, in r²SCAN and then Hartree–Fock, to choose its frozen core, 2 runs (1 atoms): 3 to 5 s each on 16 vCPUs (AMD EPYC).", "all-electron runs of a free atom in PySCF: a search of its configurations in r²SCAN, and then LDA, PBE0, ωB97M-V, Hartree–Fock, MP2 and CCSD(T), 2 runs (1 atoms): 13 to 24 s each on 16 vCPUs (AMD EPYC).", "all-electron runs of the pair at each distance in PySCF: a search of its configurations in r²SCAN, and then LDA, PBE0, ωB97M-V, Hartree–Fock, MP2 and CCSD(T) (2 atoms): 1,991 s on 32 vCPUs (AMD EPYC).", "a search of the pair's configurations, in all-electron Hartree–Fock in PySCF (2 atoms): 526 s on 16 vCPUs (AMD EPYC).", "all-electron runs of a free atom in PySCF, from each high-spin filling of its s and d orbitals: r²SCAN, LDA, PBE0, ωB97M-V, Hartree–Fock, MP2 and CCSD(T) (1 atoms): 30 s on 16 vCPUs (AMD EPYC).", "all-electron r²SCAN single points without spin in PySCF, of the pair and its atoms (2 atoms): 171 s on 16 vCPUs (Intel Xeon)."]}